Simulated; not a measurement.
{"formula": "Sc2PtZn2", "space_group": "Cmmm", "property": "Bader charges", "method": {"name": "r²SCAN, with Bader's analysis of the density", "program": "our DFT code", "known_error": "In our tests on over 100 crystals, our DFT code's and VASP's mean charges of an element differed by 0.01 e in the median, and by about 0.3 e at most, in perchlorates, where our DFT code's match a calculation with all the electrons."}, "notes": ["A Bader charge is not an oxidation state: in a salt it's usually smaller, and in an alloy it also counts how the atoms share the space.", "Our own script averages the atoms' charges, and gives any maximum of the density on a bond between two like atoms of a non-metal or metalloid to those atoms.", "Electrons between the atoms, as in an electride, count as an atom's unless the density has a maximum there.", "The values leave out spin–orbit coupling."], "values": {"mean_charges_e": {"Sc": 1.57, "Pt": -1.85, "Zn": -0.64}, "mean_basin_volumes_Å3": {"Sc": 11.1, "Pt": 27.3, "Zn": 18.0}}, "structure": {"cell": {"a": 4.053, "b": 13.35, "c": 3.16}, "sites": [["Sc", "4i", 0, 0.1112, 0], ["Pt", "2c", 0.5, 0, 0.5], ["Zn", "4j", 0, 0.3004, 0.5]], "relaxed_in": "r²SCAN", "starting_structure": "a calculated one from the Alexandria database"}, "ground_state": {"method": "r²SCAN", "program": "our DFT code", "energy_above_hull_meV_per_atom": 93, "magnetic_order": "none"}, "run_times": {"this_property": ["Our DFT code, r²SCAN single point with Bader charges (5 atoms, 1,080 k-points): 25 s on 4 vCPUs (Intel Xeon)."]}}